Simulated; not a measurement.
{"formula": "ZrIn2", "space_group": "Cmmm", "property": "electric field gradients and quadrupole couplings", "method": {"name": "r²SCAN", "program": "dft", "known_error": "In our tests on 74 crystals, 83 quadrupole couplings of various elements lay typically 10% from the measured ones, and within 25% four times in five, though small ones can be far off."}, "notes": ["The gradients are for atoms at rest. Vzz is the tensor's principal value of largest size. A coupling is the size of eQVzz/h, for the isotope's tabulated quadrupole moment Q (Stone, IAEA, INDC(NDS)-0833, 2021). A site's number counts its element's sites in the structure's order.", "Spin–orbit coupling is left out, which can move the gradients at and beside In. In our tests it moved some heavy elements' by next to nothing, and Bi's in Bi₂Se₃ by over half."], "caution": "Some of these results are doubtful; see the notes after them.", "structure": {"cell": {"a": 4.337, "b": 13.712, "c": 4.475}, "sites": [["Zr", "4i", 0, 0.3456, 0], ["In", "2a", 0, 0, 0], ["In", "2c", 0.5, 0, 0.5], ["In", "4j", 0, 0.1762, 0.5]], "relaxed_in": "r²SCAN", "starting_structure": "a calculated one from the Alexandria database"}, "values": {"sites": {"Zr": {"Vzz_1e21_V_per_m2": 3.0, "asymmetry": 0.6, "isotope": "91Zr", "quadrupole_coupling_size_MHz": 12.8, "highest_NQR_line_MHz": 3.61}, "In1": {"Vzz_1e21_V_per_m2": 16.9, "asymmetry": 0.19, "Vzz_axis": "along c", "isotope": "115In", "quadrupole_coupling_size_MHz": 316, "highest_NQR_line_MHz": 52.5}, "In2": {"Vzz_1e21_V_per_m2": 17.3, "asymmetry": 0.44, "Vzz_axis": "along a", "isotope": "115In", "quadrupole_coupling_size_MHz": 323, "highest_NQR_line_MHz": 53.0}, "In3": {"Vzz_1e21_V_per_m2": 11.5, "asymmetry": 0.91, "Vzz_axis": "along b", "isotope": "115In", "quadrupole_coupling_size_MHz": 215, "highest_NQR_line_MHz": 33.3}}}, "ground_state": {"method": "r²SCAN", "program": "dft", "energy_above_hull_meV_per_atom": 0, "magnetic_order": "none"}, "notes_on_the_results": {"notes": ["By Löwdin's projections, In1's p orbital along the axis of Vzz holds 0.56 electrons, and the two across it 0.76 each on average; In2's p orbital along the axis of Vzz holds 0.55 electrons, and the two across it 0.78 each on average; In3's p orbital along the axis of Vzz holds 0.64 electrons, and the two across it 0.81 each on average. These counts move charge from anions to cations, so they compare only between sites with like neighbours, and to about 0.03 electron. In our tests such counts followed large changes of a gradient, but not always those of about 10%.", "At Zr, a coarser mesh of k-points may change the gradient by up to a quarter, or by 0.04 × 10²¹ V/m² where it is small.", "Where the asymmetry is near 1, Vzz's sign and axis say little."]}, "run_times": {"this_property": ["r²SCAN single point with electric field gradients (6 atoms, 2,880 k-points): 12 s on 16 vCPUs (AMD EPYC).", "r²SCAN single point with electric field gradients (6 atoms, 1,350 k-points): 27 s on 4 vCPUs (AMD EPYC).", "r²SCAN single point (6 atoms, 672 k-points): 25 s on 4 vCPUs (AMD EPYC).", "Together these used 6.7 vCPU-minutes."]}}